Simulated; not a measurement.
{"material": "amorphous Ti₇₅La₂₅ oxide", "family": "optical oxide films and glasses", "design": {"base": "Ti", "second": "La", "second_percent": 25, "third": null, "third_percent": 0, "fourth": null, "fourth_percent": 0}, "nominal_atomic_percent": {"La": 8.7, "O": 65.22, "Ti": 26.09}, "method": "One cell of this glass, which learned potentials quenched from the melt and DFT then relaxed. One cell's values scatter about the glass's. Springs kept the hot anions from pairing. So fast a quench leaves more disorder than a real glass has, and the composition may really crystallise or unmix. VASP then calculated the cells in r²SCAN+rVV10 at one k-point, without spin. A cell counts as relaxed if no force is over 0.15 eV/Å. A learned potential proposes how the ions follow a strain or a field, and directions in which it slides are pinned. That can leave one cell's modulus a fifth too high. The moduli are Voigt's averages, an upper bound. Neighbours are counted within 1.32 times the cation's usual distance to its three nearest anions, and their means are over the cations. The mean bond length averages each kind of bond's median. The formation energy is from the elements' crystals and molecules, whose runs had their own cutoff and k-meshes, with no correction. The electrons' responses are plain r²SCAN's. The spectrum is of independent electrons on a finer mesh, with the empty bands raised by HSE06's shift. Tauc's line is fitted where α is 30,000 to 200,000 per cm, and no gap is given where it ends well below the cells' lowest transitions. The index is at 633 nm, from ε∞ in a finite field, with that spectrum's dispersion.", "check_against_measurements": {"summary": "Against measurements on dense films and bulk glasses of oxides and oxynitrides, this method's mean error, and its root-mean-square error in a change, were: density 1% low and 5% (45 cases); Young's modulus 18% low and 21% (29 cases); index 1% high and 3% (34 cases); dielectric constant κ 3% low and 37% (76 cases); Tauc gap 13% low and 23% (31 cases, and 1 with no value). Over amorphous materials of all sorts, they were 1% high and 2% for 50 bond lengths, and 1% high and 13% for 53 coordination numbers. No formation energy or thermal conductivity was compared.", "properties": {"density": {"bar": "met", "least_change_taken_as_resolved": "12%"}, "Young's modulus": {"bar": "missed, with an error in a change of 21% (23% among films), against a bar of 11% and 64% for predicting no change", "least_change_taken_as_resolved": "26%"}, "refractive index": {"bar": "missed, with an error in a change of 4.1% among films, against a bar of 3.5% and 19% for predicting no change", "least_change_taken_as_resolved": "7%"}, "dielectric constant κ": {"bar": "missed, with an error in a change of 37% (45% among films), against a bar of 15% and 90% for predicting no change", "least_change_taken_as_resolved": "57%"}, "Tauc gap": {"bar": "missed, with an error in a change of 23%, against a bar of 9% and 39% for predicting no change", "least_change_taken_as_resolved": "26%"}, "mean bond length": {"bar": "missed, with an error in a change of 2.7% among films, against a bar of 2% and 22% for predicting no change", "least_change_taken_as_resolved": "4%"}, "mean coordination number": {"bar": "missed, with an error in a change of 13% (15% among films), against a bar of 10% and 69% for predicting no change", "least_change_taken_as_resolved": "17%"}}}, "atoms_in_the_cell": {"La": 8, "O": 64, "Ti": 26}, "density_g_per_cm3": 4.509, "mean_coordination": 5.882, "mean_bond_length_angstrom": 2.123, "formation_energy_ev_per_atom": -3.435, "static_dielectric_constant": 27.767, "refractive_index": 2.244, "tauc_gap_ev": 4.254, "electronic_dielectric_constant": 4.787, "hse06_gap_between_levels_at_gamma_ev": 4.3, "failures": ["It gave no elastic constants. They came out unstable, which this method's noise can cause."], "structure_from_the_learned_potential": {"cubic_cell_side_angstrom": 10.769, "positions_angstrom": {"La": [[1.218, 6.887, 0.024], [7.762, 6.608, 0.628], [1.952, 2.97, 5.632], [5.937, 8.064, 7.482], [3.908, 3.844, 2.186], [2.239, 6.922, 7.151], [8.38, 5.159, 5.131], [3.874, 7.918, 2.797]], "O": [[8.711, 1.287, 3.613], [3.984, 0.668, 9.398], [6.813, 0.646, 10.413], [1.445, 5.152, 8.93], [8.386, 9.962, 5.317], [10.338, 0.044, 7.554], [5.59, 9.065, 4.184], [10.114, 7.994, 0.872], [10.43, 6.351, 4.408], [6.058, 3.293, 9.417], [9.594, 0.161, 10.548], [2.982, 8.715, 0.378], [5.034, 10.222, 6.716], [6.863, 3.283, 3.695], [4.497, 7.006, 6.064], [0.402, 9.822, 4.192], [7.934, 9.036, 0.094], [7.805, 2.783, 6.107], [7.603, 4.95, 7.8], [5.855, 1.002, 4.31], [5.963, 6.515, 9.764], [10.641, 8.48, 6.247], [4.608, 4.894, 8.164], [5.755, 8.008, 1.295], [5.99, 4.629, 5.821], [2.74, 5.048, 5.985], [2.474, 10.165, 7.491], [8.824, 4.352, 10.252], [4.608, 10.439, 1.329], [3.153, 10.061, 3.637], [0.596, 2.556, 10.145], [10.275, 3.805, 4.241], [9.764, 6.181, 7.057], [5.544, 9.21, 9.751], [8.501, 8.302, 2.818], [5.914, 4.462, 0.794], [5.251, 2.266, 7.0], [2.235, 7.728, 4.921], [4.194, 3.344, 4.527], [0.118, 10.437, 1.847], [4.524, 5.804, 3.447], [7.3, 10.511, 2.176], [3.387, 3.649, 10.473], [0.61, 8.25, 8.742], [10.039, 3.464, 7.617], [8.028, 2.522, 1.3], [3.737, 6.135, 0.384], [1.437, 10.688, 10.027], [3.36, 1.007, 5.667], [3.751, 7.635, 8.683], [8.154, 1.197, 8.285], [1.368, 1.607, 3.756], [2.259, 0.915, 1.327], [10.361, 1.411, 5.566], [9.359, 6.685, 9.436], [7.43, 7.364, 5.348], [8.266, 8.966, 8.184], [1.897, 4.418, 3.355], [2.516, 2.387, 7.881], [9.006, 5.043, 2.218], [10.523, 2.318, 1.796], [1.274, 7.094, 2.593], [5.521, 2.03, 1.642], [0.469, 4.91, 1.081]], "Ti": [[1.986, 3.466, 9.315], [6.543, 2.523, 0.272], [4.382, 5.419, 5.222], [7.44, 8.769, 4.247], [10.112, 10.193, 5.719], [5.85, 2.765, 5.088], [1.012, 10.06, 8.388], [5.979, 3.865, 7.703], [4.529, 7.773, 10.302], [9.285, 9.407, 1.417], [4.576, 10.572, 4.945], [9.234, 4.966, 8.48], [4.869, 4.945, 10.106], [0.65, 7.887, 4.276], [9.613, 3.848, 1.025], [3.287, 10.611, 0.104], [8.164, 10.586, 9.432], [7.12, 1.54, 2.818], [1.643, 0.059, 2.982], [10.267, 2.126, 3.689], [0.456, 5.318, 2.966], [6.231, 9.8, 0.785], [3.9, 0.894, 7.561], [9.682, 7.789, 7.963], [9.153, 2.018, 6.983], [0.397, 1.059, 0.427]]}}, "structure_relaxed_by_dft": {"cubic_cell_side_angstrom": 10.757, "positions_angstrom": {"La": [[1.214, 6.882, 0.005], [7.753, 6.609, 0.634], [1.92, 2.969, 5.635], [5.913, 8.073, 7.485], [3.929, 3.833, 2.191], [2.224, 6.924, 7.127], [8.388, 5.134, 5.131], [3.866, 7.895, 2.798]], "O": [[8.698, 1.299, 3.615], [3.981, 0.678, 9.384], [6.819, 0.645, 10.407], [1.441, 5.154, 8.914], [8.38, 9.954, 5.299], [10.307, 0.04, 7.545], [5.592, 9.05, 4.199], [10.105, 8.003, 0.869], [10.427, 6.347, 4.397], [6.083, 3.301, 9.412], [9.59, 0.187, 10.509], [2.977, 8.702, 0.409], [5.017, 10.209, 6.719], [6.839, 3.287, 3.678], [4.491, 6.98, 6.074], [0.411, 9.809, 4.18], [7.924, 9.035, 0.087], [7.789, 2.768, 6.08], [7.606, 4.94, 7.782], [5.846, 0.998, 4.303], [5.945, 6.512, 9.746], [10.64, 8.465, 6.235], [4.583, 4.867, 8.177], [5.748, 8.003, 1.296], [5.981, 4.617, 5.826], [2.713, 5.042, 5.971], [2.446, 10.174, 7.46], [8.785, 4.343, 10.247], [4.606, 10.442, 1.337], [3.153, 10.049, 3.635], [0.622, 2.564, 10.133], [10.295, 3.794, 4.239], [9.772, 6.155, 7.046], [5.518, 9.213, 9.756], [8.479, 8.278, 2.809], [5.934, 4.463, 0.802], [5.252, 2.259, 7.005], [2.245, 7.728, 4.896], [4.184, 3.337, 4.539], [0.086, 10.465, 1.857], [4.517, 5.795, 3.455], [7.307, 10.502, 2.167], [3.393, 3.64, 10.474], [0.606, 8.231, 8.724], [10.022, 3.447, 7.595], [8.034, 2.498, 1.311], [3.738, 6.127, 0.407], [1.437, 10.664, 10.017], [3.367, 1.019, 5.653], [3.715, 7.633, 8.694], [8.12, 1.191, 8.252], [1.386, 1.606, 3.741], [2.251, 0.912, 1.316], [10.359, 1.399, 5.551], [9.361, 6.665, 9.427], [7.442, 7.343, 5.358], [8.244, 8.937, 8.176], [1.913, 4.421, 3.337], [2.516, 2.385, 7.872], [8.956, 5.035, 2.234], [10.527, 2.341, 1.79], [1.285, 7.093, 2.572], [5.518, 2.026, 1.629], [0.433, 4.926, 1.081]], "Ti": [[2.004, 3.474, 9.303], [6.552, 2.532, 0.275], [4.364, 5.393, 5.225], [7.437, 8.745, 4.254], [10.11, 10.173, 5.707], [5.845, 2.753, 5.084], [0.995, 10.046, 8.381], [5.972, 3.858, 7.696], [4.507, 7.763, 10.303], [9.264, 9.407, 1.418], [4.566, 10.552, 4.937], [9.233, 4.949, 8.474], [4.873, 4.941, 10.103], [0.657, 7.879, 4.243], [9.572, 3.848, 1.038], [3.296, 10.596, 0.101], [8.153, 10.576, 9.41], [7.113, 1.534, 2.816], [1.647, 0.058, 2.967], [10.268, 2.117, 3.669], [0.469, 5.313, 2.954], [6.223, 9.793, 0.784], [3.888, 0.9, 7.548], [9.666, 7.766, 7.944], [9.135, 1.997, 6.961], [0.402, 1.063, 0.413]]}}, "run_times": ["melt and quench on the learned potential PET-MAD-S 1.6 (with VASP's single points, to correct its pressure), 6 runs (98 to 103 atoms): 4,573 to 11,417 s each on 4 vCPUs (AMD EPYC, Intel Xeon).", "r²SCAN+rVV10 relaxation in VASP, 6 runs (98 to 103 atoms): 588 to 1,511 s each on 16 vCPUs (AMD EPYC).", "r²SCAN response to a field in VASP, 4 runs (98 to 103 atoms): 1,563 to 3,011 s each on 16 vCPUs (AMD EPYC, Intel Xeon).", "r²SCAN+rVV10 force constants in VASP, 4 runs (98 to 103 atoms): 1,050 to 1,510 s each on 16 vCPUs (AMD EPYC, Intel Xeon).", "r²SCAN+rVV10 elastic constants in VASP, 5 runs (98 to 103 atoms): 1,342 to 2,448 s each on 16 vCPUs (AMD EPYC, Intel Xeon).", "HSE06 levels in VASP, 4 runs (98 to 103 atoms): 226 to 562 s each on 16 vCPUs (AMD EPYC, Intel Xeon).", "r²SCAN optical spectrum in VASP, 4 runs (98 to 103 atoms): 1,031 to 1,670 s each on 16 vCPUs (AMD EPYC).", "r²SCAN+rVV10 elastic constants in VASP, with no result: 3,242 s on 16 vCPUs (AMD EPYC)."]}